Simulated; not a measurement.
{"series": "The residual resistivity of amorphous Ta–Si–C with Ta:Si about 3:2", "what_changes": "the share of C", "about": "These values are gathered from the members' own records, and the series may have further members that aren't given here. A pair of members is compared in the methods that have both. The methods disagree on it if two put it in opposite orders, each by more than any stated margin, and it's otherwise too close to tell if one is within that margin. Signs are counted likewise. A percentage is null where the mean size is within the margin. Agreement between methods doesn't show that they're right.", "quantities": [{"quantity": "the residual resistivity, in µΩ·cm", "methods_and_checks": ["The Kubo–Greenwood formula on plane-wave DFT in VASP, with our own extrapolation from an added scattering rate η to none, in three glasses of about 140 atoms that a learned potential quenched, with their atoms at rest after relaxations by a learned potential and then PBEsol. The cells' scatter leaves a value unsure by several per cent or more, in all the methods alike, so close members' order is unsure. We haven't tested the size of the glass's cell, or the speed of its quench. This method missed its lab check on glasses. r²SCAN (or PBEsol, for one with moments) was off by a factor of 1.5 on average, where our limit for passing is 1.35, against the measured resistivities of 14 amorphous alloys of transition metals with Si, Al or N. It was too low for 12 of them, and sevenfold too low for the richest in Si. It also put two of Ti with Si in the wrong order, among three pairs that differ only in composition. All were of two elements, only one had N, and none had Cu, Ru, Rh, Ir, B, C, O or two transition metals."], "members": [{"member": "10.0 at.% C", "r²SCAN": 181.0, "PBEsol": 177.0, "LDA": 176.0}, {"member": "25.0 at.% C", "note": "Up to 4 of a cell's light atoms ended within 1.6 Å of another, and so are bonded to each other.", "r²SCAN": 191.0, "PBEsol": 185.0, "LDA": 185.0}, {"member": "40.0 at.% C", "note": "In our lab check, glasses with 65% of Si or more came out too low, by up to sevenfold. Up to 32 of a cell's light atoms ended within 1.6 Å of another, and so are bonded to each other.", "r²SCAN": 236.0, "PBEsol": 222.0, "LDA": 221.0}], "agreement": {"margin": 10.0, "all methods": {"on_each_member's_sign": {"agree": 3, "disagree": 0}, "on_each_pair's_order": {"agree": 2, "disagree": 0, "too_close_to_tell": 1}}, "PBEsol against r²SCAN": {"on_each_member's_sign": {"agree": 3, "disagree": 0}, "on_each_pair's_order": {"agree": 2, "disagree": 0, "too_close_to_tell": 1}, "mean_difference": -8.0, "mean_absolute_difference_as_percent_of_the_mean_size": 3.9, "mean_absolute_difference_in_changes_between_members_as_percent_of_their_mean_size": 18.2}, "LDA against r²SCAN": {"on_each_member's_sign": {"agree": 3, "disagree": 0}, "on_each_pair's_order": {"agree": 2, "disagree": 0, "too_close_to_tell": 1}, "mean_difference": -8.67, "mean_absolute_difference_as_percent_of_the_mean_size": 4.3, "mean_absolute_difference_in_changes_between_members_as_percent_of_their_mean_size": 18.2}}}]}